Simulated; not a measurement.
{"formula": "AgInSiSe4", "space_group": "I-4", "property": "lattice thermal conductivity", "of": {"temperature_K": 300}, "method": {"name": "the phonons' Boltzmann equation with three-phonon, four-phonon and isotope scattering, and wave-like tunnelling between branches, on forces from r²SCAN+rVV10", "program": "The DFT code, phono3py 4.13 and FourPhonon 1.3, with our own scripts for the force constants", "known_error": "In our test of r²SCAN near 300 K on 44 crystals that are bonded in three dimensions, it lay typically 13% above single crystals' measured values and 50% above polycrystals', and one in ten was off by a factor of 2."}, "notes": ["The crystal is taken as perfectly ordered, and any mixing of its elements on one kind of site, as in a solid solution, would usually lower the conductivity, and greatly if their masses differ widely.", "The conductivity is a mean over directions, for the perfect lattice as it is at 0 K, whether or not that survives to this temperature.", "The force constants were fitted to the forces in 206 randomly displaced supercells, with Born charges found by perturbation theory with r²SCAN.", "The strongest bonds set the cubic forces' share, which says little of a loosely held atom.", "The carriers' medians are weighted by the heat that each mode carries, and that of the free path needn't be the product of the other two. These medians follow whichever modes still carry the heat, so more scattering can raise them.", "Branches are counted from the lowest at each wavevector.", "The phonons' mesh has 1,694 wavevectors, and a listed mode's share of the heat is that of all its equivalent wavevectors together. The modes nearest Γ also stand for the longer waves that the mesh misses, so their shares, and those of the lowest frequencies, depend on the mesh. The four-phonon rates are sampled at random, so the lifetime and share of a mode that is scattered mostly that way can be far off.", "Tunnelling between branches is in the conductivity, and is left out of the shares of the heat and of the medians.", "Wavevectors q are in the reciprocal axes of the conventional cell.", "The remaining notes are on the crystal's structure and ground state.", "r²SCAN+rVV10 puts Cu's and Ag's filled d levels too high, so such a compound's gap is typically 0.6 to 1.1 eV too narrow, and can close."], "structure": {"cell": {"a": 6.045, "c": 10.284}, "sites": [["Ag", "2a", 0, 0, 0], ["In", "2b", 0, 0, 0.5], ["Si", "2c", 0, 0.5, 0.25], ["Se", "8g", 0.234, 0.2617, 0.3536]], "relaxed_in": "r²SCAN+rVV10", "starting_structure": "a calculated one from the Alexandria database"}, "values": {"conductivity_W_per_m_K": 1.5, "conductivity_by_axis_W_per_m_K": {"a": 1.4, "b": 1.4, "c": 1.6}, "isotopically_pure_conductivity_W_per_m_K": 1.5, "conductivity_in_100_nm_grains_W_per_m_K": 0.95, "conductivity_by_axis_within_one_100_nm_grain_W_per_m_K": {"a": 0.9, "b": 0.9, "c": 1.0}, "frequency_below_which_heat_is_carried_in_100_nm_grains_cm-1": {"50%": 29, "90%": 70}, "percent_of_heat_by_the_lowest_three_branches_in_100_nm_grains": 77, "lattice_thermal_diffusivity_mm2_per_s": 1.0, "isochoric_heat_capacity_MJ_per_m3_K": 1.44, "heat_carriers": {"median_free_path_nm": 49, "median_speed_km_per_s": 1.5, "median_lifetime_ps": 28, "percent_of_heat_capacity_that_carries_half_the_heat": 0.56}, "frequency_below_which_heat_is_carried_cm-1": {"50%": 23, "90%": 60}, "percent_of_heat_by_frequency_cm-1": {"0 to 10": 12, "10 to 20": 29, "20 to 30": 28, "30 to 40": 14, "40 to 50": 4, "50 to 60": 3, "60 to 70": 4, "70 to 80": 2, "over 80": 4}, "percent_of_heat_by_branch": {"1": 40, "2": 25, "3": 20, "4": 3, "5": 3, "6": 5, "7 to 21": 5}, "modes_that_carry_the_most_heat": [{"branch": 1, "at": "q = (1/11, 0, 0)", "equivalent_wavevectors": 4, "frequency_cm-1": 7, "speed_km_per_s": 1.4, "lifetime_ps": 340, "percent_of_heat": 5.1}, {"branch": 3, "at": "q = (1/11, 0, 0)", "equivalent_wavevectors": 4, "frequency_cm-1": 16, "speed_km_per_s": 3.0, "lifetime_ps": 54, "percent_of_heat": 3.5}, {"branch": 3, "at": "q = (0, 0, 1/7)", "equivalent_wavevectors": 2, "frequency_cm-1": 14, "speed_km_per_s": 3.1, "lifetime_ps": 110, "percent_of_heat": 3.3}, {"branch": 3, "at": "q = (1/11, 0, 1/7)", "equivalent_wavevectors": 8, "frequency_cm-1": 23, "speed_km_per_s": 3.1, "lifetime_ps": 28, "percent_of_heat": 3.2}, {"branch": 2, "at": "q = (1/11, 0, 1/7)", "equivalent_wavevectors": 8, "frequency_cm-1": 13, "speed_km_per_s": 1.9, "lifetime_ps": 77, "percent_of_heat": 3.2}, {"branch": 1, "at": "q = (1/11, 1/11, 1/7)", "equivalent_wavevectors": 8, "frequency_cm-1": 11, "speed_km_per_s": 1.6, "lifetime_ps": 110, "percent_of_heat": 2.8}, {"branch": 1, "at": "q = (1/11, 0, 1/7)", "equivalent_wavevectors": 8, "frequency_cm-1": 8, "speed_km_per_s": 1.2, "lifetime_ps": 150, "percent_of_heat": 2.6}, {"branch": 2, "at": "q = (1/11, 0, 0)", "equivalent_wavevectors": 4, "frequency_cm-1": 10, "speed_km_per_s": 1.9, "lifetime_ps": 97, "percent_of_heat": 2.4}], "heat_capacity_weighted_anharmonic_linewidth_percent_of_frequency": 2.7, "cubic_forces_at_classical_thermal_displacements_percent_of_harmonic": 19, "four_phonon_percent_of_heat_carrying_phonons_scattering": 21, "tunnelling_percent_of_conductivity": 5}, "ground_state": {"method": "r²SCAN+rVV10", "program": "dft", "energy_above_hull_meV_per_atom": 12, "magnetic_order": "none"}, "notes_on_the_results": {"notes": ["The conductivity would be 27% higher without four-phonon scattering, and 1% lower in the relaxation-time approximation.", "Our own correction for the longest sound waves, which phono3py's mesh samples poorly, gives 13% of the conductivity.", "The grains' walls are taken to scatter every phonon. The conductivity in grains includes 0.08 W/(m K) of tunnelling, which was calculated again with the walls' scattering added to the modes' widths. The values by axis within one grain include tunnelling.", "Tunnelling isn't calculated again for the mean values without four-phonon scattering and with one isotope of each element, but is held at 0.08 W/(m K).", "By the fitted force constants, the lowest optical mode at Γ is 43 cm⁻¹, with 53% of its kinetic energy on Se and 39% on Ag; and the lowest mode of the waves that double the cell, at q = (1/2, 0, 1/2), is 31 cm⁻¹, with 48% of its kinetic energy on Se, 27% on Ag and 21% on In. Under 40 cm⁻¹ the fit can be off by tens of cm⁻¹, and can hide a weak instability. A mode can be low because its atoms are heavy, so these shares needn't show which atom is held most loosely.", "A separate calculation of its harmonic spectrum, by frozen waves, found no imaginary mode at its own wavevectors."]}, "run_times": {"this_property": ["Drawing of randomly displaced supercells: 1 s on 4 vCPUs (AMD EPYC).", "r²SCAN+rVV10 single point, 146 runs: from 7 s (28 atoms, 9 k-points) to 23 s (35 atoms, 12 k-points) on 16 vCPUs (AMD EPYC), summing to 28 min.", "r²SCAN+rVV10 single point, 64 runs: from 16 s (21 atoms, 9 k-points) to 26 s (28 atoms, 2×2×2 k-mesh) on 4 vCPUs (AMD EPYC), summing to 22 min.", "r²SCAN DFPT permittivity and Born charges with their ground state (7 atoms, 75 k-points, further k-points of its own for the field's response): 15 s on 16 vCPUs (AMD EPYC).", "phono3py and FourPhonon, phonon Boltzmann transport with three-phonon scattering and randomly sampled four-phonon processes, after a fit of force constants to given forces (7 atoms, 1,694 three-phonon q-points): 5.9 min on 16 vCPUs (AMD EPYC).", "Together these used 11 vCPU-hours."]}}